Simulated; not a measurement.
{"formula": "C8H12N2O6", "space_group": "P2_1/c", "property": "band gap", "method": {"name": "HSE06, without phonons or spin–orbit coupling, but for the values that name the coupling", "program": "dft", "known_error": "In our tests on crystals of molecules or rare-gas atoms, HSE06's gap was 2 to 4.6 eV narrower than our G₀W₀'s and 3.8 narrower than one measured band gap, though 0.3 above one edge of absorption."}, "notes": ["HSE06's band edges were sought on its k-mesh, at points where the ground state's bands lie at or near their edges, and where its own levels pointed to a narrower gap. So a place that symmetry doesn't fix is usually taken from those bands, and is only rough.", "Coordinates of k are in the reciprocal axes of the conventional cell."], "structure": {"cell": {"a": 10.224, "b": 4.522, "c": 13.033, "beta": 123.37}, "sites": [["C", "4e", 0.0721, 0.0656, 0.177], ["C", "4e", 0.2592, 0.1811, 0.133], ["C", "4e", 0.3, 0.1251, 0.5597], ["C", "4e", 0.4203, 0.049, 0.9868], ["H", "4e", 0.05, 0.6188, 0.3612], ["H", "4e", 0.087, 0.6689, 0.667], ["H", "4e", 0.146, 0.1276, 0.2735], ["H", "4e", 0.1985, 0.1053, 0.4657], ["H", "4e", 0.3272, 0.5943, 0.1015], ["H", "4e", 0.458, 0.6779, 0.8674], ["O", "4e", 0.1173, 0.2613, 0.6077], ["O", "4e", 0.297, 0.563, 0.4039], ["O", "4e", 0.3471, -0.0028, 0.2067], ["N", "4e", 0.4329, 0.2642, 0.0618]], "relaxed_in": "r²SCAN+rVV10", "starting_structure": "a measured one from the Crystallography Open Database"}, "values": {"band_gap_eV": 5.13, "gap_type": "direct", "valence_top_at": "near k = (0.25, 0, −0.25)", "conduction_bottom_at": "near k = (0.25, 0, −0.25)", "least_direct_gap_eV": 5.13, "band_gap_with_spin_orbit_eV": 5.13}, "ground_state": {"method": "r²SCAN+rVV10", "program": "dft", "energy_above_hull_meV_per_atom": 201, "band_gap_eV": 3.8, "magnetic_order": "none"}, "notes_on_the_results": {"notes": ["The valence bands are as high at a point near k = (0.32, 0, −0.12), to within 0.01 eV.", "The conduction bands are as low at Γ, to within 0.01 eV.", "Spin–orbit coupling doesn't change the gap in r²SCAN on this structure, and so is taken not to change HSE06's.", "The remaining notes are on the crystal's structure and ground state.", "Its volume ends 8% smaller than in the measured structure from which it began. The calculation leaves out thermal and zero-point expansion."]}, "run_times": {"this_property": ["HSE06 single point with band energies (56 atoms, 12 k-points, bands at 8 k-points): 38 s on 16 vCPUs (Intel Xeon).", "r²SCAN single point, 2 runs (56 atoms): 6 s (24 k-points) and 25 s (80 k-points) on 16 vCPUs.", "r²SCAN single point with band energies, 2 runs (56 atoms, 24 k-points): 6 s (bands at 13 k-points) and 22 s (bands at 73 k-points) on 16 vCPUs.", "r²SCAN+SOC single point with band energies (56 atoms, 24 k-points, with a search for the band edges over many further k-points): 53 s on 16 vCPUs (AMD EPYC).", "Together these used 40 vCPU-minutes.", "Of these, the runs added for a study of the band edges with spin–orbit coupling (methods run: r²SCAN, r²SCAN+SOC) used 30 vCPU-minutes.", "A calculation may also rest on runs that weren't added for it."]}}